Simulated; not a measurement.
{"material": "amorphous SiO₂/largely crystalline HfO₂ with an oxide layer of 50% Ac and 50% Hg", "family": "dipole layers between amorphous silica and largely crystalline hafnia", "design": {"dopant": "Hg", "codopant": "Ac", "share": 50}, "added_cations_1e14_per_cm2": {"Ac": 3.63, "Hg": 3.63}, "method": "Learned potentials made this structure. NEP89 quenched the two films, and PET-MAD relaxed them, and then, with every mass set to 25 u, melted the middle of the stack at 5000 K, held it at 3200 K for 4.5 ps, cooled it to 1400 K in 9 ps and then to 100 K, and relaxed it. r²SCAN at 500 eV (PAW, Γ point, dipole correction) then relaxed it for up to 12 steps, towards 0.12 eV/Å. Atoms tagged 0 stayed where the potentials put them, and those tagged 2 moved as one body. The undoped stacks' and crystalline oxides' values were calculated beforehand in the DFT code, with the same PAW files. A threshold shift is the vacuum step of a blank, which is the same stack with a layer of HfO₂, less this stack's.", "check_against_measurements": "This method missed its check: for six elements, differences between mean shifts were 0.32 V off, where 0.25 was allowed and predicting no change gives 0.44. That supports a large change's direction, and not its size. The other quantities are unchecked. No measured shift was compared for Ac. No measured shift was compared for Hg.", "limits": "There is no silicon channel, gate metal or fixed charge, and the layer was put at the interface by hand. The potentials have no explicit long-range electrostatics. PET-MAD's energies favour large dipoles more than r²SCAN's do, so it probably exaggerates differences between layers. The slab's free faces can set its gap. The melt's height is fixed by an assumed volume for each oxide, which the added thickness mostly repeats.", "note": "This is one small glass. Its step scatters from glass to glass by 0.6 to 1.2 V, depending on the layer, so only the mean of many is a prediction. A state's shares are as the DFT code divides it among the atoms, and another division would give other shares.", "zero_of_the_shifts": "The blank only adds HfO₂ to HfO₂, which should shift nothing, yet its vacuum step lies 0.26 ± 0.05 V from that of the stack with no layer, for an unknown cause. So the zero of these shifts is unsure by about that much, and those from the blank were mostly more negative than the measured ones.", "r2SCAN": {"vacuum_step_hafnia_less_silica_eV": -0.868, "slab_gap_eV": 1.931, "highest_filled_state_shares": {"O": 0.95, "Si": 0.0, "Hf": 0.05, "Ac": 0.0, "Hg": 0.0}, "lowest_empty_state_shares": {"O": 0.48, "Si": 0.02, "Hf": 0.02, "Ac": 0.01, "Hg": 0.47}, "threshold_shift_V": -0.807, "largest_force_left_eV_per_angstrom": 0.713, "dopants": {"Ac": {"effective_coordination_number": 5.44, "oxygen_bond_angstrom": 2.521, "share_of_its_oxygens_on_Si": 0.32, "share_of_its_oxygens_on_Hf": 0.63}, "Hg": {"effective_coordination_number": 2.67, "oxygen_bond_angstrom": 2.124, "share_of_its_oxygens_on_Si": 0.44, "share_of_its_oxygens_on_Hf": 0.44}}, "Si_O_Si_bridges": 44, "oxygens_on_one_Si": 8, "O_O_bonds": 0}, "structure_from_the_learned_potentials": {"cell_angstrom": [10.5, 10.5, 30.0], "elements": "O O O Si O O O Si Si Si O O O O Si O O O O O O O O O O Si Si O O O Si Si O Si O O Si O O O Si Si Si O Si O O Si O O O O O O O O Si O Si O O Si Si O Si O Si Si O Si O O O Hf O O Hf O O Hf O O O Hf O O Hf Hf Hf O O Hf Hf O O O Hf Hf O O O O O O O Hf O Hf Hf Hf O O O O O O O Hf O O Hf O O Hf O Hf O O O Hf Hf O Hf O O O O O O O O Hf Hf O O Ac O O Hg O Hg Hg O O O O Hg O Ac Ac Ac O", "tags": "100111011010110110000010100110101110001000001010011100100010110000110111221221111112122221112211212222122111121212221111221121111111212112222121111111111111111111", "positions_angstrom": [[1.187, 0.45, 11.565], [8.244, 7.063, 5.368], [1.873, 1.411, 7.187], [6.26, 3.412, 11.951], [5.078, 6.491, 10.076], [2.372, 6.371, 10.378], [1.326, 9.439, 7.456], [6.549, 6.229, 10.713], [10.191, 2.834, 9.815], [7.905, 9.722, 8.663], [9.074, 7.983, 13.17], [9.821, 8.393, 6.646], [6.443, 5.083, 11.846], [0.225, 2.412, 13.12], [4.308, 3.884, 6.576], [0.596, 8.294, 11.628], [5.855, 2.981, 10.368], [9.495, 9.501, 8.993], [7.973, 9.884, 5.452], [5.726, 4.216, 5.853], [7.394, 2.097, 5.72], [3.8, 10.243, 7.681], [8.372, 9.546, 15.067], [7.485, 3.846, 7.769], [7.465, 5.981, 9.444], [7.238, 3.66, 6.156], [0.405, 1.994, 6.936], [1.124, 3.271, 10.34], [0.072, 9.934, 20.293], [1.698, 5.361, 7.923], [6.607, 9.089, 11.379], [2.68, 9.256, 8.304], [3.79, 4.326, 10.699], [1.705, 9.447, 11.373], [9.521, 1.72, 10.832], [7.784, 0.582, 7.782], [1.443, 4.853, 6.392], [3.001, 4.612, 5.882], [7.621, 2.953, 12.62], [8.394, 4.509, 5.378], [8.338, 4.94, 8.627], [3.43, 1.327, 7.576], [1.965, 6.646, 8.862], [0.536, 7.417, 8.919], [4.113, 8.378, 12.766], [4.382, 4.26, 8.18], [9.206, 4.136, 9.711], [0.031, 8.687, 8.049], [7.431, 8.528, 7.624], [2.37, 9.484, 9.89], [2.753, 9.189, 12.568], [5.027, 9.089, 11.603], [0.649, 3.451, 6.299], [0.347, 5.81, 5.589], [7.008, 9.774, 9.981], [4.195, 2.248, 6.489], [9.213, 5.822, 5.904], [9.158, 5.789, 7.531], [8.62, 9.503, 13.499], [9.852, 1.128, 6.056], [4.992, 3.126, 12.928], [0.071, 7.34, 12.87], [8.248, 0.815, 6.228], [3.086, 7.684, 8.243], [8.273, 8.459, 6.209], [10.147, 2.132, 8.331], [3.82, 5.954, 10.927], [4.466, 3.326, 9.555], [3.798, 1.894, 9.048], [10.388, 1.227, 12.109], [3.97, 6.748, 12.365], [7.086, 7.546, 11.457], [9.141, 1.064, 22.357], [5.218, 9.901, 23.057], [2.708, 0.782, 15.139], [3.944, 2.758, 24.255], [5.417, 6.222, 22.745], [1.665, 7.705, 20.285], [9.505, 7.981, 21.832], [4.032, 4.235, 20.088], [1.193, 1.595, 17.828], [7.885, 8.3, 19.329], [4.77, 6.188, 20.713], [2.837, 7.784, 24.001], [0.267, 3.146, 15.731], [1.049, 4.434, 22.562], [5.311, 2.688, 22.715], [7.771, 1.022, 23.893], [0.38, 6.431, 22.545], [8.606, 0.402, 17.679], [10.12, 7.025, 17.979], [0.769, 7.332, 16.202], [2.597, 4.437, 23.864], [3.398, 9.739, 24.45], [8.966, 3.89, 22.066], [7.113, 6.926, 21.649], [10.479, 2.632, 22.822], [4.546, 0.86, 20.154], [6.016, 8.17, 23.546], [6.866, 6.009, 24.242], [3.803, 4.342, 22.219], [6.332, 4.407, 22.338], [2.929, 10.114, 19.515], [8.731, 9.543, 23.855], [1.143, 8.379, 23.092], [10.175, 7.88, 19.74], [10.342, 5.791, 12.532], [7.134, 9.816, 18.153], [9.629, 4.211, 20.141], [7.992, 7.643, 23.416], [4.72, 7.613, 18.673], [9.14, 2.691, 24.374], [7.143, 6.56, 17.428], [1.466, 2.767, 24.427], [1.568, 6.193, 24.306], [1.121, 0.776, 22.886], [5.078, 9.538, 20.945], [6.534, 6.568, 19.484], [6.093, 9.177, 16.617], [2.714, 7.602, 16.973], [10.228, 9.872, 22.293], [3.871, 7.812, 22.343], [5.569, 0.529, 18.534], [8.72, 5.341, 17.279], [6.155, 0.078, 24.632], [3.678, 5.875, 17.349], [0.887, 9.303, 16.553], [0.229, 2.484, 20.642], [5.313, 2.693, 20.602], [3.616, 8.168, 20.262], [1.499, 3.611, 17.164], [10.235, 4.135, 18.22], [7.903, 4.335, 23.74], [4.755, 5.926, 15.648], [6.434, 0.96, 22.328], [2.964, 2.227, 19.923], [7.732, 3.94, 16.149], [6.665, 2.774, 24.223], [9.296, 6.068, 23.752], [3.821, 0.962, 22.379], [4.022, 6.05, 24.264], [1.349, 1.068, 19.655], [2.696, 1.158, 24.025], [2.572, 4.8, 18.851], [4.665, 8.52, 14.252], [3.62, 9.708, 16.581], [3.613, 3.6, 16.671], [5.231, 4.977, 18.616], [3.213, 5.004, 14.221], [0.972, 7.532, 14.21], [5.712, 3.618, 16.452], [3.842, 1.858, 13.97], [9.685, 0.151, 13.13], [7.982, 5.05, 19.371], [7.28, 9.819, 12.641], [1.751, 5.465, 16.384], [1.76, 4.043, 12.26], [9.413, 6.172, 15.618], [10.203, 0.692, 15.953], [9.261, 4.129, 13.908], [6.692, 7.476, 15.2], [10.356, 5.954, 20.61]]}, "structure_after_r2SCAN": {"cell_angstrom": [10.5, 10.5, 30.0], "elements": "O O O Si O O O Si Si Si O O O O Si O O O O O O O O O O Si Si O O O Si Si O Si O O Si O O O Si Si Si O Si O O Si O O O O O O O O Si O Si O O Si Si O Si O Si Si O Si O O O Hf O O Hf O O Hf O O O Hf O O Hf Hf Hf O O Hf Hf O O O Hf Hf O O O O O O O Hf O Hf Hf Hf O O O O O O O Hf O O Hf O O Hf O Hf O O O Hf Hf O Hf O O O O O O O O Hf Hf O O Ac O O Hg O Hg Hg O O O O Hg O Ac Ac Ac O", "tags": "100111011010110110000010100110101110001000001010011100100010110000110111221221111112122221112211212222122111121212221111221121111111212112222121111111111111111111", "positions_angstrom": [[1.297, 0.551, 11.656], [8.244, 7.063, 5.368], [1.873, 1.411, 7.187], [6.032, 3.532, 12.142], [5.083, 6.545, 10.179], [2.389, 6.478, 10.395], [1.326, 9.439, 7.456], [6.576, 6.258, 10.758], [10.17, 2.805, 9.762], [7.905, 9.722, 8.663], [9.153, 8.217, 13.295], [9.821, 8.393, 6.646], [6.424, 5.152, 11.923], [0.327, 2.702, 13.021], [4.308, 3.884, 6.576], [0.632, 8.406, 11.68], [5.678, 3.024, 10.572], [9.495, 9.501, 8.993], [7.973, 9.884, 5.452], [5.726, 4.216, 5.853], [7.394, 2.097, 5.72], [3.8, 10.243, 7.681], [8.283, 9.837, 15.058], [7.485, 3.846, 7.769], [7.421, 5.914, 9.465], [7.238, 3.66, 6.156], [0.405, 1.994, 6.936], [1.165, 3.3, 10.105], [0.109, 9.949, 20.357], [1.698, 5.361, 7.923], [6.672, 9.077, 11.377], [2.68, 9.256, 8.304], [3.634, 4.377, 10.671], [1.777, 9.536, 11.404], [9.603, 1.762, 10.866], [7.784, 0.582, 7.782], [1.443, 4.853, 6.392], [3.001, 4.612, 5.882], [7.25, 2.914, 12.954], [8.394, 4.509, 5.378], [8.338, 4.94, 8.627], [3.43, 1.327, 7.576], [1.965, 6.646, 8.862], [0.536, 7.417, 8.919], [4.14, 8.329, 12.86], [4.382, 4.26, 8.18], [9.231, 4.147, 9.718], [0.031, 8.687, 8.049], [7.431, 8.528, 7.624], [2.363, 9.527, 9.888], [2.844, 9.21, 12.558], [5.113, 8.912, 11.681], [0.649, 3.451, 6.299], [0.347, 5.81, 5.589], [6.965, 9.763, 9.951], [4.195, 2.248, 6.489], [9.213, 5.822, 5.904], [9.158, 5.789, 7.531], [8.616, 9.749, 13.521], [9.852, 1.128, 6.056], [4.612, 3.516, 13.038], [0.128, 7.578, 13.009], [8.248, 0.815, 6.228], [3.086, 7.684, 8.243], [8.273, 8.459, 6.209], [10.147, 2.132, 8.331], [3.818, 5.967, 10.973], [4.384, 3.345, 9.593], [3.798, 1.894, 9.048], [10.522, 1.392, 12.174], [3.847, 6.657, 12.477], [7.254, 7.56, 11.41], [9.13, 1.074, 22.415], [5.206, 9.911, 23.116], [2.621, 0.781, 15.185], [3.932, 2.768, 24.313], [5.405, 6.232, 22.803], [1.702, 7.736, 20.35], [9.502, 7.988, 21.888], [4.044, 4.23, 20.166], [1.264, 1.664, 17.876], [7.972, 8.302, 19.448], [4.746, 6.207, 20.766], [2.826, 7.794, 24.059], [0.273, 3.192, 15.789], [1.038, 4.444, 22.62], [5.299, 2.698, 22.773], [7.76, 1.032, 23.951], [0.368, 6.44, 22.603], [8.68, 0.341, 17.8], [10.202, 7.036, 18.015], [0.877, 7.35, 16.311], [2.586, 4.447, 23.922], [3.386, 9.749, 24.508], [8.977, 3.921, 22.115], [7.104, 6.924, 21.69], [10.467, 2.642, 22.88], [4.542, 0.87, 20.231], [6.005, 8.18, 23.604], [6.854, 6.019, 24.3], [3.792, 4.351, 22.277], [6.32, 4.417, 22.396], [2.959, 10.144, 19.514], [8.72, 9.552, 23.913], [1.131, 8.389, 23.15], [10.202, 7.91, 19.807], [10.319, 5.997, 12.691], [7.172, 9.851, 18.328], [9.678, 4.215, 20.206], [7.981, 7.653, 23.474], [4.788, 7.598, 18.717], [9.128, 2.701, 24.432], [7.249, 6.614, 17.546], [1.455, 2.777, 24.485], [1.556, 6.203, 24.364], [1.11, 0.785, 22.944], [5.081, 9.538, 20.988], [6.602, 6.559, 19.591], [6.166, 9.238, 16.769], [2.749, 7.558, 17.118], [10.217, 9.882, 22.351], [3.859, 7.821, 22.401], [5.62, 0.607, 18.642], [8.802, 5.399, 17.39], [6.143, 0.088, 24.69], [3.871, 5.935, 17.478], [0.941, 9.27, 16.588], [0.235, 2.477, 20.691], [5.31, 2.715, 20.658], [3.648, 8.138, 20.323], [1.567, 3.632, 17.191], [10.366, 4.223, 18.282], [7.892, 4.345, 23.798], [4.996, 5.986, 15.818], [6.423, 0.97, 22.386], [2.955, 2.265, 20.024], [7.821, 3.928, 16.314], [6.653, 2.784, 24.281], [9.284, 6.077, 23.81], [3.809, 0.972, 22.437], [4.011, 6.06, 24.322], [1.377, 1.089, 19.703], [2.685, 1.168, 24.084], [2.654, 4.802, 18.792], [4.689, 8.457, 14.332], [3.663, 9.746, 16.727], [3.729, 3.566, 16.667], [5.314, 4.964, 18.727], [3.486, 5.055, 14.421], [1.087, 7.639, 14.278], [5.818, 3.554, 16.605], [3.614, 1.991, 14.045], [9.733, 0.372, 13.187], [8.045, 5.049, 19.431], [7.346, 9.947, 12.543], [1.962, 5.425, 16.144], [0.809, 4.718, 11.469], [9.437, 6.169, 15.645], [10.272, 0.71, 16.028], [9.137, 4.09, 14.15], [6.869, 7.589, 15.335], [10.386, 5.973, 20.656]]}, "run_times": ["melt and quench of 2 cells with the learned potential PET-MAD, 64 runs (162 atoms): 2,187 to 12,971 s each on 4 vCPUs (AMD EPYC, Intel Xeon).", "r²SCAN relaxation, 117 runs (162 atoms): 395 to 4,771 s each on 16 vCPUs (AMD EPYC, Intel Xeon).", "HSE06 single point (162 atoms): 1,364 s on 16 vCPUs (AMD EPYC)."]}